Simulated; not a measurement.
{"material": "amorphous SiO₂/largely crystalline HfO₂ with an oxide layer of 75% Sn and 25% C", "family": "dipole layers between amorphous silica and largely crystalline hafnia", "design": {"dopant": "C", "codopant": "Sn", "share": 75}, "added_cations_1e14_per_cm2": {"C": 1.81, "Sn": 5.44}, "method": "Learned potentials made this structure. NEP89 quenched the two films, and PET-MAD relaxed them, and then, with every mass set to 25 u, melted the middle of the stack at 5000 K, held it at 3200 K for 4.5 ps, cooled it to 1400 K in 9 ps and then to 100 K, and relaxed it. r²SCAN at 500 eV (PAW, Γ point, dipole correction) then relaxed it for up to 12 steps, towards 0.12 eV/Å. Atoms tagged 0 stayed where the potentials put them, and those tagged 2 moved as one body. The undoped stacks' and crystalline oxides' values were calculated beforehand in the DFT code, with the same PAW files. A threshold shift is the vacuum step of a blank, which is the same stack with a layer of HfO₂, less this stack's. In trials with C alone, no chain of bonds joined the silica to the hafnia in 12 of 16 cells. The shift of such a cell is that of two separate faces with the oxide between them, and not of a bonded gate stack. About half of the carbon was free CO₂.", "check_against_measurements": "This method missed its check: for six elements, differences between mean shifts were 0.32 V off, where 0.25 was allowed and predicting no change gives 0.44. That supports a large change's direction, and not its size. The other quantities are unchecked. No measured shift was compared for C. No measured shift was compared for Sn.", "limits": "There is no silicon channel, gate metal or fixed charge, and the layer was put at the interface by hand. The potentials have no explicit long-range electrostatics. PET-MAD's energies favour large dipoles more than r²SCAN's do, so it probably exaggerates differences between layers. The slab's free faces can set its gap. The melt's height is fixed by an assumed volume for each oxide, which the added thickness mostly repeats.", "note": "This is one small glass. Its step scatters from glass to glass by 0.6 to 1.2 V, depending on the layer, so only the mean of many is a prediction. A state's shares are as the DFT code divides it among the atoms, and another division would give other shares.", "zero_of_the_shifts": "The blank only adds HfO₂ to HfO₂, which should shift nothing, yet its vacuum step lies 0.26 ± 0.05 V from that of the stack with no layer, for an unknown cause. So the zero of these shifts is unsure by about that much, and those from the blank were mostly more negative than the measured ones. This layer's mean shift is negative from the blank and positive from the stack with no layer, so the calculation doesn't show which way it moves a threshold.", "threshold_shift_of_all_cells_V": {"mean": -0.036, "standard_error": 0.083, "cells": 109, "mean_from_the_stack_with_no_layer": 0.243}, "r2SCAN": {"vacuum_step_hafnia_less_silica_eV": -1.253, "slab_gap_eV": 3.358, "highest_filled_state_shares": {"Si": 0.0, "O": 0.95, "Hf": 0.05, "Sn": 0.0, "C": 0.0}, "lowest_empty_state_shares": {"Si": 0.04, "O": 0.6, "Hf": 0.06, "Sn": 0.31, "C": 0.0}, "threshold_shift_V": 0.632, "largest_force_left_eV_per_angstrom": 0.108, "dopants": {"C": {"effective_coordination_number": 2.99, "oxygen_bond_angstrom": 1.274, "share_of_its_oxygens_on_Si": 0.17, "share_of_its_oxygens_on_Hf": 0.83}, "Sn": {"effective_coordination_number": 4.91, "oxygen_bond_angstrom": 2.019, "share_of_its_oxygens_on_Si": 0.42, "share_of_its_oxygens_on_Hf": 0.58}}, "Si_O_Si_bridges": 40, "oxygens_on_one_Si": 16, "O_O_bonds": 0}, "structure_from_the_learned_potentials": {"cell_angstrom": [10.5, 10.5, 30.0], "elements": "Si O O Si Si O O O O Si O O O Si O Si O Si O O O O Si O Si Si Si Si O O Si O O O Si Si Si Si O O O O Si O O O Si O O O O O O O O Si O O O O O O O O O Si O Si O Si O Si O O O Hf O O Hf O Hf Hf Hf O O Hf Hf O Hf O O O Hf O Hf O O O O O Hf Hf O O Hf O Hf O O O O O O Hf Hf O O Hf O O O O O Hf O Hf O O O Hf O Hf O O O Hf Hf O O Hf O O O O O O Sn O O O Sn O C O O Sn O C Sn O Sn O O O O Sn O O", "tags": "011110101110101011011100011100110011010010000101001111111101111000100001212211212121211222211211112122212211112111122122121122222212211212112121111111111111111111111111", "positions_angstrom": [[6.169, 8.598, 8.692], [0.23, 4.677, 14.978], [10.012, 3.192, 9.956], [7.012, 1.479, 13.774], [4.554, 6.236, 14.863], [3.147, 6.063, 6.933], [2.506, 7.463, 11.258], [7.966, 6.501, 6.19], [7.957, 7.294, 10.844], [9.452, 0.392, 11.988], [2.132, 5.266, 13.554], [3.481, 0.656, 8.353], [6.62, 10.446, 17.796], [1.668, 5.991, 7.623], [4.954, 8.322, 9.917], [1.436, 3.488, 6.324], [2.946, 9.882, 11.313], [2.213, 0.383, 12.35], [7.749, 8.847, 8.884], [2.784, 0.148, 13.968], [4.962, 1.363, 10.357], [0.37, 7.706, 13.495], [9.06, 3.06, 6.67], [9.16, 4.525, 7.314], [2.323, 1.757, 8.54], [10.264, 4.147, 11.262], [3.826, 2.433, 10.878], [1.152, 6.992, 10.477], [2.502, 4.258, 5.311], [5.231, 5.897, 5.533], [8.876, 7.834, 9.65], [3.343, 7.351, 14.755], [0.892, 1.212, 9.062], [1.892, 6.64, 9.103], [3.821, 8.468, 11.135], [2.204, 1.242, 15.223], [6.396, 6.218, 6.677], [9.453, 8.45, 13.715], [6.425, 4.864, 7.614], [9.197, 1.808, 7.703], [6.17, 5.401, 12.194], [5.918, 7.503, 7.533], [6.14, 3.351, 7.037], [2.119, 2.193, 6.988], [5.834, 2.175, 8.107], [2.927, 2.859, 9.58], [3.899, 4.96, 5.96], [4.663, 8.397, 12.506], [10.445, 3.09, 5.729], [4.702, 3.563, 6.288], [0.728, 0.77, 15.641], [2.824, 1.814, 11.975], [0.457, 5.599, 10.972], [8.808, 4.436, 11.897], [6.053, 0.14, 13.71], [5.389, 4.144, 12.807], [4.418, 3.736, 11.584], [0.573, 3.422, 12.479], [7.493, 2.953, 6.155], [2.063, 2.709, 14.545], [10.419, 8.099, 10.244], [9.217, 0.741, 10.377], [0.58, 0.458, 12.335], [9.209, 6.753, 8.521], [0.376, 6.528, 6.702], [5.028, 0.92, 8.771], [8.406, 1.289, 12.881], [9.854, 1.72, 9.185], [5.696, 10.062, 8.271], [9.309, 6.097, 7.072], [1.32, 4.409, 7.684], [1.253, 3.948, 13.867], [7.348, 10.166, 22.871], [5.608, 8.801, 21.111], [2.094, 2.43, 24.637], [5.598, 3.802, 23.162], [2.11, 8.91, 21.074], [9.48, 3.031, 16.914], [3.85, 6.385, 24.264], [5.791, 7.293, 14.766], [2.098, 3.8, 23.164], [3.846, 7.952, 20.481], [9.097, 9.052, 23.164], [6.446, 1.032, 20.381], [5.601, 5.24, 24.688], [7.821, 10.154, 19.54], [0.315, 2.682, 20.152], [7.346, 7.64, 22.68], [0.35, 6.387, 24.264], [0.345, 7.639, 22.68], [9.098, 7.681, 24.638], [7.358, 8.264, 19.245], [7.554, 6.684, 16.058], [5.6, 10.49, 24.687], [0.431, 9.596, 20.087], [3.828, 10.482, 19.619], [8.918, 6.38, 20.812], [8.975, 1.526, 19.895], [2.095, 7.68, 24.64], [9.235, 6.194, 16.869], [2.097, 9.051, 23.166], [7.35, 6.386, 24.264], [3.843, 7.639, 22.681], [4.417, 4.936, 18.417], [0.348, 1.137, 24.262], [0.348, 10.164, 22.874], [10.384, 9.836, 16.614], [5.215, 6.22, 20.602], [1.925, 3.82, 21.059], [7.141, 4.819, 15.514], [0.344, 2.388, 22.678], [1.496, 9.771, 18.146], [6.147, 6.151, 17.655], [7.495, 2.829, 20.327], [7.053, 7.1, 20.699], [9.098, 10.49, 24.688], [3.841, 2.388, 22.678], [0.324, 5.984, 20.653], [0.35, 4.916, 22.875], [2.099, 10.489, 24.688], [2.556, 6.23, 20.522], [5.595, 2.431, 24.633], [1.168, 2.514, 18.304], [3.827, 4.619, 20.326], [2.101, 5.238, 24.689], [3.848, 1.137, 24.262], [9.095, 2.431, 24.634], [3.848, 4.915, 22.874], [5.596, 7.681, 24.636], [9.098, 3.802, 23.162], [9.176, 3.751, 21.073], [7.349, 1.138, 24.261], [3.847, 10.164, 22.874], [9.272, 9.256, 15.081], [0.526, 7.565, 19.335], [5.597, 9.052, 23.163], [4.537, 1.355, 20.815], [7.343, 2.391, 22.677], [3.721, 2.569, 19.517], [4.813, 9.21, 14.274], [9.099, 5.24, 24.688], [9.135, 9.371, 21.005], [7.349, 4.917, 22.872], [4.37, 5.638, 16.394], [4.626, 4.845, 14.062], [7.333, 1.715, 15.35], [0.037, 4.647, 17.121], [6.219, 2.81, 13.228], [0.186, 4.712, 19.146], [9.069, 9.353, 12.419], [7.925, 6.076, 12.32], [3.715, 7.797, 18.495], [5.014, 5.604, 17.526], [8.359, 7.17, 13.928], [1.66, 5.863, 16.827], [2.57, 1.091, 18.441], [9.491, 9.948, 18.397], [6.372, 9.567, 16.912], [7.587, 3.222, 16.578], [5.524, 3.51, 21.068], [1.403, 6.631, 14.82], [1.062, 8.238, 16.145], [5.269, 9.6, 16.25], [1.265, 0.901, 20.303], [7.058, 3.328, 18.471], [1.91, 7.628, 17.871], [7.226, 8.649, 16.649], [3.184, 1.159, 16.491]]}, "structure_after_r2SCAN": {"cell_angstrom": [10.5, 10.5, 30.0], "elements": "Si O O Si Si O O O O Si O O O Si O Si O Si O O O O Si O Si Si Si Si O O Si O O O Si Si Si Si O O O O Si O O O Si O O O O O O O O Si O O O O O O O O O Si O Si O Si O Si O O O Hf O O Hf O Hf Hf Hf O O Hf Hf O Hf O O O Hf O Hf O O O O O Hf Hf O O Hf O Hf O O O O O O Hf Hf O O Hf O O O O O Hf O Hf O O O Hf O Hf O O O Hf Hf O O Hf O O O O O O Sn O O O Sn O C O O Sn O C Sn O Sn O O O O Sn O O", "tags": "011110101110101011011100011100110011010010000101001111111101111000100001212211212121211222211211112122212211112111122122121122222212211212112121111111111111111111111111", "positions_angstrom": [[6.169, 8.598, 8.692], [0.44, 4.647, 14.801], [9.967, 3.194, 9.937], [7.063, 1.519, 13.591], [4.714, 6.33, 14.663], [3.147, 6.063, 6.933], [2.507, 7.426, 11.244], [7.966, 6.501, 6.19], [7.986, 7.244, 10.822], [9.478, 0.356, 11.891], [2.266, 5.317, 13.325], [3.481, 0.656, 8.353], [6.787, 10.553, 17.499], [1.668, 5.991, 7.623], [4.943, 8.268, 9.841], [1.436, 3.488, 6.324], [2.942, 9.832, 11.152], [2.228, 0.319, 12.202], [7.749, 8.847, 8.884], [2.883, 0.127, 13.794], [4.974, 1.384, 10.347], [0.472, 7.694, 13.274], [9.06, 3.06, 6.67], [9.16, 4.525, 7.314], [2.323, 1.757, 8.54], [10.275, 4.142, 11.231], [3.812, 2.444, 10.811], [1.134, 6.998, 10.465], [2.502, 4.258, 5.311], [5.231, 5.897, 5.533], [8.88, 7.838, 9.639], [3.462, 7.399, 14.588], [0.892, 1.212, 9.062], [1.892, 6.64, 9.103], [3.814, 8.417, 11.041], [2.375, 1.302, 14.99], [6.396, 6.218, 6.677], [9.56, 8.434, 13.523], [6.425, 4.864, 7.614], [9.197, 1.808, 7.703], [6.212, 5.341, 11.894], [5.918, 7.503, 7.533], [6.14, 3.351, 7.037], [2.119, 2.193, 6.988], [5.834, 2.175, 8.107], [2.95, 2.9, 9.507], [3.899, 4.96, 5.96], [4.7, 8.392, 12.373], [10.445, 3.09, 5.729], [4.702, 3.563, 6.288], [0.882, 0.896, 15.406], [2.78, 1.757, 11.817], [0.385, 5.624, 10.927], [8.885, 4.376, 12.02], [6.113, 0.186, 13.498], [5.425, 4.16, 12.644], [4.321, 3.75, 11.554], [0.718, 3.407, 12.328], [7.493, 2.953, 6.155], [2.331, 2.764, 14.305], [10.428, 8.125, 10.206], [9.211, 0.701, 10.303], [0.601, 0.384, 12.243], [9.209, 6.753, 8.521], [0.376, 6.528, 6.702], [5.028, 0.92, 8.771], [8.483, 1.296, 12.774], [9.854, 1.72, 9.185], [5.696, 10.062, 8.271], [9.309, 6.097, 7.072], [1.32, 4.409, 7.684], [1.447, 3.969, 13.665], [7.473, 10.314, 22.541], [5.757, 8.962, 20.774], [2.219, 2.578, 24.306], [5.724, 3.95, 22.831], [2.237, 9.068, 20.746], [9.565, 3.046, 16.678], [3.975, 6.533, 23.934], [5.948, 7.368, 14.524], [2.223, 3.948, 22.834], [3.982, 8.13, 20.146], [9.222, 9.2, 22.834], [6.576, 1.169, 20.058], [5.726, 5.388, 24.357], [7.958, 10.292, 19.241], [0.411, 2.874, 19.865], [7.472, 7.788, 22.35], [0.475, 6.535, 23.934], [0.47, 7.787, 22.349], [9.223, 7.83, 24.307], [7.533, 8.393, 18.932], [7.76, 6.74, 15.884], [5.725, 10.638, 24.357], [0.562, 9.743, 19.766], [3.945, 10.619, 19.333], [9.03, 6.524, 20.531], [9.109, 1.681, 19.587], [2.22, 7.828, 24.309], [9.42, 6.132, 16.625], [2.222, 9.199, 22.835], [7.475, 6.535, 23.933], [3.968, 7.787, 22.35], [4.605, 5.012, 18.179], [0.473, 1.286, 23.932], [0.473, 10.313, 22.543], [10.548, 9.932, 16.354], [5.326, 6.371, 20.313], [2.045, 3.973, 20.75], [7.271, 4.921, 15.22], [0.469, 2.536, 22.347], [1.649, 9.888, 17.841], [6.352, 6.218, 17.457], [7.611, 2.961, 20.018], [7.17, 7.237, 20.374], [9.223, 10.638, 24.357], [3.966, 2.536, 22.348], [0.429, 6.166, 20.376], [0.475, 5.064, 22.544], [2.224, 10.637, 24.358], [2.678, 6.394, 20.149], [5.72, 2.58, 24.303], [1.337, 2.801, 17.954], [3.945, 4.774, 20.053], [2.226, 5.387, 24.359], [3.974, 1.286, 23.932], [9.22, 2.58, 24.303], [3.973, 5.063, 22.544], [5.721, 7.829, 24.305], [9.223, 3.95, 22.831], [9.28, 3.9, 20.762], [7.474, 1.286, 23.93], [3.972, 10.312, 22.544], [9.444, 9.311, 14.845], [0.617, 7.722, 19.036], [5.722, 9.2, 22.833], [4.681, 1.481, 20.511], [7.469, 2.539, 22.347], [3.834, 2.695, 19.233], [4.896, 9.265, 14.091], [9.224, 5.388, 24.357], [9.276, 9.524, 20.694], [7.474, 5.065, 22.541], [4.559, 5.774, 16.201], [4.763, 4.914, 13.912], [7.346, 1.781, 15.161], [0.283, 4.558, 16.904], [6.274, 2.832, 13.014], [0.27, 4.847, 18.912], [9.067, 9.321, 12.26], [7.935, 6.013, 12.283], [3.86, 7.921, 18.171], [5.209, 5.696, 17.312], [8.499, 7.161, 13.805], [1.824, 5.912, 16.616], [2.687, 1.262, 18.16], [9.632, 10.102, 18.106], [6.538, 9.642, 16.648], [7.704, 3.326, 16.298], [5.653, 3.646, 20.748], [1.539, 6.653, 14.618], [1.181, 8.288, 15.897], [5.404, 9.636, 16.042], [1.376, 1.087, 19.883], [7.136, 3.44, 18.173], [2.04, 7.69, 17.612], [7.405, 8.744, 16.371], [3.359, 1.231, 16.252]]}, "run_times": ["melt and quench of 2 cells with the learned potential PET-MAD, 64 runs (168 atoms): 2,251 to 5,944 s each on 4 vCPUs (AMD EPYC, Intel Xeon).", "r²SCAN relaxation, 119 runs (168 atoms): 182 to 920 s each on 16 vCPUs (AMD EPYC, Intel Xeon).", "HSE06 single point, 4 runs (168 atoms): 528 to 928 s each on 16 vCPUs (AMD EPYC, Intel Xeon)."]}